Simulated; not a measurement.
{"material": "amorphous Al₀.₈La₀.₂O₀.₉₁N₀.₃₉ on InP", "family": "amorphous insulators on silicon, germanium and other cubic channels", "design": {"channel": "InP", "host": "Al", "guest": "La", "share": 0.2, "nitrogen": 0.3}, "what": "one cell of amorphous Al₀.₈La₀.₂O₀.₉₁N₀.₃₉", "formula": "Al40La10N20O45", "method": "Quenched from the melt with the learned potential PET-MAD, which also gave the vibrations, and relaxed with its cell in r²SCAN (our DFT code). The gap with vibrations is from one snapshot, so its difference from the gap at rest is noisy. A gap is at Γ. It passes over one filled level for every 20 anions, and up to as many empty ones that are spread over fewer than ten atoms. Our DFT code is version 0.2.0, and VASP is version 6.6.1, in our patched build r10. PET-MAD gives forces in two ways, as the gradient of its energy and by a quicker direct prediction, which needn't agree with it. This cell was quenched with the gradient, and the glasses in the method's own check against measurements with the direct forces. The optical permittivity is from r²SCAN in VASP.", "check_against_measurements": {"summary": "This method failed its check, against internal photoemission from one group on 12 channels and photoemission from seven groups on silicon. Between channels, a change in the insulator's conduction edge over the channel's valence edge was 0.68 eV off (root mean square), where 0.5 was allowed and predicting no change gives 0.70. A change of insulator was 0.69 eV off for electrons, against 0.64, and 0.87 for holes, against 0.92. Without silica, both were about twice as far off as predicting no change. Against internal photoemission, the conduction edges of insulators other than silica lay 0.5 eV too low on silicon, on average, and 0.5 eV too high on germanium. Barriers for holes were 0.7 eV too high on average, and Al₂O₃'s and HfO₂'s on silicon 0.9 to 2.3 eV too high. Nine of the alloy channels weren't compared, SiGe among them. The channel's gap, which the barrier for electrons subtracts, is unchecked, as are the density, the permittivity and the bonds.", "properties": {}}, "caveats": ["By our own rule, a cell is partly crystallised if its cations' strongest Bragg peak is over half a perfect crystal's. Glassy ones have 0.15 to 0.4 of it, and some lie between.", "The hybrid's gaps of these glasses can miss those of real films by about 2 eV either way. Silica's is 9.9 eV against a measured 8.9 (Afanas'ev and Stesmans, 2000)."], "quench_ps": 14.4, "partly_crystallised": false, "density_g_cm3": 3.775, "optical_permittivity_zz": 3.54, "gap_ev": {"r2scan": 3.055, "hse06": 3.859, "dielectric_dependent_pbe0": 4.849, "dielectric_dependent_pbe0_with_vibrations": 4.627}, "cations": {"Al": {"anions_around": 4.075, "median_bond_angstrom": 1.816}, "La": {"anions_around": 6.7, "median_bond_angstrom": 2.565}}, "largest_force_left_ev_angstrom": 0.057, "structure_from_learned_potential": {"lattice_angstrom": [[11.506, 0.0, 0.0], [0.0, 11.506, 0.0], [0.0, 0.0, 11.506]], "sites_fractional": [["N", 0.7656, 0.8274, 0.7813], ["Al", 0.0598, 0.3923, 0.4083], ["Al", 0.4504, 0.0695, 0.6744], ["O", 0.2341, 0.9344, 0.1564], ["La", 0.0561, 0.033, 0.079], ["N", 0.9472, 0.1814, 0.6701], ["La", 0.5918, 0.2028, 0.2209], ["Al", 0.5756, 0.2756, 0.5363], ["O", 0.3601, 0.359, 0.3134], ["N", 0.942, 0.4392, 0.6171], ["N", 0.5835, 0.9339, 0.4227], ["O", 0.7114, 0.3464, 0.3129], ["O", 0.7328, 0.2829, 0.5401], ["O", 0.4266, 0.0456, 0.27], ["N", 0.1978, 0.6616, 0.1077], ["Al", 0.3346, 0.7341, 0.4118], ["La", 0.5033, 0.9461, 0.9183], ["O", 0.9888, 0.9586, 0.4971], ["O", 0.1338, 0.1146, 0.8619], ["Al", 0.3252, 0.0549, 0.1593], ["Al", 0.9036, 0.5515, 0.5124], ["Al", 0.0883, 0.927, 0.3811], ["Al", 0.4225, 0.6807, 0.9344], ["La", 0.4351, 0.5359, 0.203], ["Al", 0.4585, 0.0444, 0.4174], ["O", 0.7718, 0.1152, 0.3516], ["Al", 0.9723, 0.3753, 0.1579], ["Al", 0.1726, 0.7828, 0.8155], ["Al", 0.0193, 0.2005, 0.2965], ["La", 0.023, 0.6482, 0.2237], ["N", 0.1859, 0.887, 0.9356], ["O", 0.0456, 0.5515, 0.4239], ["O", 0.3003, 0.2911, 0.7424], ["O", 0.705, 0.4657, 0.9631], ["N", 0.5187, 0.3179, 0.8601], ["Al", 0.9916, 0.6069, 0.7105], ["O", 0.6552, 0.7479, 0.5614], ["O", 0.2393, 0.1825, 0.1449], ["O", 0.0192, 0.3024, 0.854], ["Al", 0.9819, 0.1487, 0.8261], ["N", 0.9041, 0.6853, 0.5969], ["Al", 0.3477, 0.4189, 0.4547], ["N", 0.6933, 0.5924, 0.7484], ["O", 0.4163, 0.0844, 0.0387], ["Al", 0.7499, 0.4927, 0.2873], ["N", 0.3219, 0.5795, 0.455], ["N", 0.1016, 0.3553, 0.2621], ["O", 0.0247, 0.7377, 0.8089], ["Al", 0.8027, 0.2583, 0.4002], ["Al", 0.9295, 0.0345, 0.6132], ["Al", 0.7477, 0.5597, 0.0804], ["Al", 0.2863, 0.893, 0.5661], ["N", 0.4708, 0.3914, 0.5591], ["O", 0.0499, 0.4568, 0.0517], ["O", 0.2921, 0.6869, 0.8468], ["Al", 0.1767, 0.5612, 0.5181], ["O", 0.9019, 0.1162, 0.9525], ["Al", 0.1933, 0.5203, 0.0411], ["Al", 0.7657, 0.7086, 0.6623], ["O", 0.2187, 0.8915, 0.7051], ["O", 0.7704, 0.0123, 0.5834], ["La", 0.5643, 0.8506, 0.2264], ["La", 0.3238, 0.2417, 0.941], ["N", 0.8652, 0.4973, 0.1743], ["O", 0.4061, 0.7928, 0.0405], ["Al", 0.6785, 0.06, 0.4577], ["Al", 0.434, 0.3588, 0.7206], ["O", 0.7954, 0.5694, 0.4086], ["O", 0.9208, 0.5282, 0.8406], ["O", 0.2868, 0.4116, 0.0938], ["O", 0.6974, 0.0855, 0.8301], ["O", 0.411, 0.7886, 0.5511], ["Al", 0.257, 0.5548, 0.7759], ["O", 0.6408, 0.5577, 0.1951], ["Al", 0.0283, 0.4399, 0.903], ["O", 0.8921, 0.8914, 0.9842], ["Al", 0.7772, 0.8318, 0.0781], ["O", 0.0055, 0.8234, 0.3014], ["O", 0.3613, 0.0619, 0.8003], ["Al", 0.7036, 0.9666, 0.7186], ["O", 0.5322, 0.7461, 0.855], ["O", 0.7557, 0.3293, 0.7658], ["O", 0.181, 0.4829, 0.8881], ["La", 0.5131, 0.5953, 0.6088], ["N", 0.1474, 0.5828, 0.6698], ["Al", 0.2219, 0.9963, 0.8257], ["O", 0.076, 0.0594, 0.2941], ["N", 0.2211, 0.8478, 0.4316], ["Al", 0.7823, 0.0262, 0.9556], ["N", 0.5553, 0.1669, 0.43], ["Al", 0.2461, 0.3216, 0.2132], ["O", 0.953, 0.9782, 0.7587], ["O", 0.5434, 0.1973, 0.6731], ["O", 0.3982, 0.5095, 0.749], ["O", 0.9482, 0.2215, 0.1603], ["O", 0.4339, 0.7219, 0.2973], ["Al", 0.9192, 0.8489, 0.8325], ["Al", 0.2505, 0.8102, 0.0652], ["Al", 0.8528, 0.308, 0.6381], ["Al", 0.772, 0.4762, 0.8194], ["O", 0.194, 0.3946, 0.4949], ["Al", 0.6783, 0.7094, 0.8589], ["N", 0.6732, 0.9559, 0.0457], ["N", 0.9554, 0.2747, 0.4233], ["La", 0.8299, 0.8183, 0.4142], ["O", 0.5293, 0.3483, 0.11], ["O", 0.3668, 0.0305, 0.5465], ["La", 0.113, 0.308, 0.6657], ["Al", 0.6382, 0.232, 0.7969], ["Al", 0.5503, 0.8601, 0.5585], ["O", 0.4685, 0.5496, 0.9948], ["N", 0.7634, 0.7942, 0.2291], ["Al", 0.5545, 0.4199, 0.9767], ["N", 0.5506, 0.9495, 0.6898], ["O", 0.7423, 0.695, 0.0005]]}, "structure_after_r2scan": {"lattice_angstrom": [[11.323, 0.193, -0.14], [0.193, 11.423, 0.052], [-0.14, 0.052, 11.802]], "sites_fractional": [["N", 0.7687, 0.8251, 0.7817], ["Al", 0.0645, 0.3932, 0.398], ["Al", 0.4482, 0.0711, 0.6734], ["O", 0.2356, 0.9336, 0.1512], ["La", 0.0578, 0.0425, 0.077], ["N", 0.945, 0.1802, 0.671], ["La", 0.5911, 0.2058, 0.2301], ["Al", 0.5726, 0.275, 0.5393], ["O", 0.3642, 0.3636, 0.31], ["N", 0.9289, 0.4403, 0.6233], ["N", 0.5853, 0.9324, 0.4223], ["O", 0.7094, 0.3525, 0.3189], ["O", 0.7314, 0.2823, 0.5426], ["O", 0.4272, 0.049, 0.2699], ["N", 0.1945, 0.6624, 0.1074], ["Al", 0.3348, 0.7372, 0.4136], ["La", 0.5059, 0.9467, 0.9196], ["O", 0.9907, 0.9624, 0.5008], ["O", 0.1367, 0.1146, 0.87], ["Al", 0.3265, 0.0535, 0.1573], ["Al", 0.8987, 0.5492, 0.5126], ["Al", 0.0876, 0.9302, 0.3859], ["Al", 0.424, 0.6788, 0.9315], ["La", 0.4286, 0.543, 0.1951], ["Al", 0.4538, 0.0441, 0.4168], ["O", 0.7701, 0.1183, 0.3606], ["Al", 0.9717, 0.3772, 0.1537], ["Al", 0.1759, 0.7844, 0.8142], ["Al", 0.0183, 0.2018, 0.2943], ["La", 0.0151, 0.6535, 0.2229], ["N", 0.1924, 0.8851, 0.9315], ["O", 0.0392, 0.5483, 0.4272], ["O", 0.295, 0.3006, 0.7443], ["O", 0.7067, 0.4659, 0.9633], ["N", 0.5171, 0.3134, 0.8644], ["Al", 0.9911, 0.5995, 0.7081], ["O", 0.6567, 0.7447, 0.562], ["O", 0.2371, 0.1833, 0.1444], ["O", 0.0209, 0.3032, 0.8456], ["Al", 0.9837, 0.1504, 0.8243], ["N", 0.9039, 0.6843, 0.5955], ["Al", 0.3501, 0.4219, 0.4497], ["N", 0.6928, 0.5947, 0.7496], ["O", 0.4102, 0.079, 0.0362], ["Al", 0.7484, 0.4975, 0.2856], ["N", 0.3151, 0.5832, 0.4532], ["N", 0.1018, 0.3574, 0.2565], ["O", 0.0302, 0.7333, 0.8037], ["Al", 0.8036, 0.2614, 0.4077], ["Al", 0.9306, 0.0325, 0.6171], ["Al", 0.7446, 0.5613, 0.0798], ["Al", 0.287, 0.8962, 0.5681], ["N", 0.468, 0.3945, 0.5613], ["O", 0.0455, 0.4531, 0.0458], ["O", 0.2928, 0.6808, 0.842], ["Al", 0.1741, 0.5573, 0.5189], ["O", 0.9014, 0.1201, 0.947], ["Al", 0.1879, 0.5217, 0.0403], ["Al", 0.7665, 0.7076, 0.6646], ["O", 0.2216, 0.8931, 0.7052], ["O", 0.7706, 0.0093, 0.5865], ["La", 0.5694, 0.8431, 0.2288], ["La", 0.3181, 0.2455, 0.939], ["N", 0.863, 0.4987, 0.176], ["O", 0.4099, 0.7833, 0.0434], ["Al", 0.6772, 0.0599, 0.4615], ["Al", 0.4347, 0.3551, 0.7208], ["O", 0.7918, 0.5733, 0.4058], ["O", 0.9211, 0.5298, 0.8388], ["O", 0.286, 0.411, 0.0934], ["O", 0.697, 0.0812, 0.8286], ["O", 0.4133, 0.788, 0.5521], ["Al", 0.2582, 0.5447, 0.7779], ["O", 0.6367, 0.5662, 0.1908], ["Al", 0.0309, 0.4373, 0.8998], ["O", 0.8956, 0.8906, 0.9812], ["Al", 0.7812, 0.8323, 0.0757], ["O", 0.0081, 0.817, 0.3194], ["O", 0.3611, 0.0658, 0.7969], ["Al", 0.7044, 0.965, 0.7182], ["O", 0.5319, 0.7471, 0.8571], ["O", 0.7512, 0.3285, 0.7693], ["O", 0.1826, 0.4826, 0.8923], ["La", 0.5113, 0.5959, 0.6154], ["N", 0.1464, 0.5604, 0.6684], ["Al", 0.2248, 0.9964, 0.826], ["O", 0.0732, 0.0575, 0.2929], ["N", 0.2269, 0.8584, 0.4325], ["Al", 0.7854, 0.026, 0.9539], ["N", 0.5488, 0.1664, 0.4368], ["Al", 0.2491, 0.3227, 0.2105], ["O", 0.9574, 0.9762, 0.7605], ["O", 0.5383, 0.2017, 0.6761], ["O", 0.4049, 0.5069, 0.7526], ["O", 0.9481, 0.223, 0.1579], ["O", 0.4354, 0.7223, 0.3026], ["Al", 0.9241, 0.847, 0.8332], ["Al", 0.2519, 0.8086, 0.0628], ["Al", 0.8452, 0.3093, 0.6464], ["Al", 0.7719, 0.4754, 0.822], ["O", 0.1976, 0.3904, 0.4873], ["Al", 0.6816, 0.7106, 0.8578], ["N", 0.6762, 0.9596, 0.0435], ["N", 0.9601, 0.2788, 0.4189], ["La", 0.8332, 0.8159, 0.4199], ["O", 0.5357, 0.3467, 0.1092], ["O", 0.3634, 0.0353, 0.5467], ["La", 0.1092, 0.3087, 0.6539], ["Al", 0.6365, 0.2295, 0.7998], ["Al", 0.5519, 0.8604, 0.5568], ["O", 0.4665, 0.5453, 0.9926], ["N", 0.776, 0.7913, 0.2239], ["Al", 0.5563, 0.4151, 0.9773], ["N", 0.5511, 0.9487, 0.6851], ["O", 0.7441, 0.6967, 0.9995]]}, "run_times": ["r²SCAN and HSE06 on the channel's crystal in our DFT code (8 atoms): 28 s on 16 vCPUs (AMD EPYC).", "melt and quench of the insulator on the channel with PET-MAD, 10 runs (269 atoms): 971 to 1,706 s each on 16 vCPUs (AMD EPYC).", "r²SCAN relaxation of the stack in our DFT code, 10 runs (269 atoms): 377 to 1,032 s each on 16 vCPUs (AMD EPYC, Intel Xeon).", "melt, quench and vibrations of the glass with PET-MAD, on its energy's gradient, 6 runs (115 atoms): 3,341 to 3,827 s each on 4 vCPUs (AMD EPYC).", "r²SCAN relaxation of the glass in our DFT code, 6 runs (115 atoms): 119 to 414 s each on 16 vCPUs (Intel Xeon).", "levels of the glass in our DFT code, once with HSE06 and twice with dielectric-dependent PBE0, 6 runs (115 atoms): 262 to 504 s each on 16 vCPUs (AMD EPYC, Intel Xeon)."]}